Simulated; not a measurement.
{"formula": "Sr4TeS3", "space_group": "R-3m", "property": "refractive index and optical absorption", "method": {"name": "r²SCAN+rVV10 by independent particles, moved to HSE06's gap, without excitons, local fields, phonons or spin–orbit coupling", "program": "dft", "known_error": "In our tests on 54 crystals with direct gaps over 1.2 eV, it missed the refractive index measured below the gap by 3% on average, while Abbe numbers were about a quarter too high, and absorption near the edge was often only half the measured."}, "notes": ["If p, d or f levels of Te form a band edge, spin–orbit coupling mixes them, which can brighten a weak or forbidden transition, though not one that parity forbids, and can shrink the spread between polarisations.", "The onsets share the error of HSE06's gap. In our tests on 150 semiconductors to which it gave 1 to 4 eV, HSE06 missed the measured gap by 0.3 eV on average, and was up to about 1 eV too narrow in ionic ones.", "Coordinates of k are in the reciprocal axes of the conventional cell.", "The remaining notes are on the crystal's structure and ground state.", "The gap in r²SCAN+rVV10 is typically 20 to 30% too narrow, by our tests.", "With spin–orbit coupling a gap in r²SCAN+rVV10 is usually too narrow, so it needn't be nearer the real one than the gap without."], "caution": "Some of these results are doubtful; see the notes after them.", "structure": {"cell": {"a": 4.357, "c": 42.986}, "sites": [["Sr", "6c", 0, 0, 0.127], ["Sr", "6c", 0, 0, 0.3812], ["Te", "3a", 0, 0, 0], ["S", "3b", 0, 0, 0.5], ["S", "6c", 0, 0, 0.2459]], "relaxed_in": "r²SCAN+rVV10", "starting_structure": "a calculated one from the Alexandria database"}, "values": {"refractive_index_at_long_wavelengths": 2.17, "electronic_permittivity": 4.72, "refractive_index_at_589_nm": 2.29, "refractive_index_at_589_nm_by_polarisation": {"across c": 2.29, "along c": 2.28}, "birefringence_at_long_wavelengths": 0.007, "birefringence_at_589_nm": 0.003, "abbe_number": null, "onset_of_direct_absorption_at_1_per_μm_eV": 2.91, "onset_above_band_gap_eV": 0.67, "onset_of_direct_absorption_at_10_per_μm_eV": 3.7, "direct_absorption_at_589_nm_per_μm": 0, "efficiency_of_an_ideal_solar_cell_0.5_μm_thick_by_direct_absorption_percent": 4.0}, "ground_state": {"method": "r²SCAN+rVV10", "program": "dft", "energy_above_hull_meV_per_atom": 31, "magnetic_order": "none"}, "notes_on_the_results": {"notes": ["Every transition is moved up by 0.49 eV, which makes the least direct gap 2.90 eV, as in HSE06. The band gap in HSE06 is 2.25 eV, and without phonons nothing is absorbed between the two.", "The transition across r²SCAN+rVV10's least direct gap, at the zone-boundary point k = (0, 0.5, 1), is weak: its Kane energy 2|p|²/m is 0.82 eV, as a mean over polarisations (1.2 across c and 0.00 along c). The first transition at that point whose mean Kane energy is 1 eV or more lies 0.68 eV higher.", "Some polarisation reaches 1 per μm at 2.90 eV, and at 3.57 eV all of them do, a spread of 0.66 eV. By axis, it is first reached at 2.90 eV across c and 3.57 eV along c.", "Up to 10 eV, the mean ε₂, smoothed, has a peak of 7.3 at 6.8 eV.", "The mean index rises by 0.1041 from 656 to 486 nm, for an Abbe number of 12.4, which doesn't count, since with phonons the crystal would absorb some of that light across its indirect gap.", "Sunlight (AM1.5G) offers 9.8 mA/cm² above the band gap of 2.25 eV, of which a film 500 nm thick on a mirror, with no reflection at its front, absorbs 2.3 by direct transitions. With only the radiative loss of a perfect absorber with that gap, a film's efficiency would be 4.0%. With so indirect a gap a real film also absorbs with a phonon's help, as silicon does, and could be far more efficient.", "Spin–orbit coupling, which is left out, narrows the least direct gap by 0.06 eV, and may move the onsets by as much."]}, "run_times": {"this_property": ["HSE06 single point with band energies (8 atoms, 49 k-points, bands at 3 k-points): 17 s on 16 vCPUs (AMD EPYC).", "r²SCAN+rVV10 single point with independent-particle optics, 2 runs (8 atoms, 100 k-points): 19 s (1 k-point for the optics, 36 empty bands) and 2.4 min (62 empty bands) on 4 vCPUs (AMD EPYC).", "Together these used 15 vCPU-minutes."]}}